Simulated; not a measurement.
{"material": "amorphous SiO₂/largely crystalline HfO₂ with an oxide layer of 75% Ag and 25% Sr", "family": "dipole layers between amorphous silica and largely crystalline hafnia", "design": {"dopant": "Ag", "codopant": "Sr", "share": 25}, "added_cations_1e14_per_cm2": {"Ag": 5.44, "Sr": 1.81}, "method": "Learned potentials made this structure. NEP89 quenched the two films, and PET-MAD relaxed them, and then, with every mass set to 25 u, melted the middle of the stack at 5000 K, held it at 3200 K for 4.5 ps, cooled it to 1400 K in 9 ps and then to 100 K, and relaxed it. r²SCAN at 500 eV (PAW, Γ point, dipole correction) then relaxed it for up to 12 steps, towards 0.12 eV/Å. Atoms tagged 0 stayed where the potentials put them, and those tagged 2 moved as one body. The undoped stacks' and crystalline oxides' values were calculated beforehand in the DFT code, with the same PAW files. A threshold shift is the vacuum step of a blank, which is the same stack with a layer of HfO₂, less this stack's.", "check_against_measurements": "This method missed its check: for six elements, differences between mean shifts were 0.32 V off, where 0.25 was allowed and predicting no change gives 0.44. That supports a large change's direction, and not its size. The other quantities are unchecked. No measured shift was compared for Ag. Measured with Sr alone, in other stacks: the most negative of five caps of unknown dose (Kirsch et al., Applied Physics Letters, 2008), whose shifts were 0.25 to 0.6 V in size (Sivasubramani et al., VLSI Symposium 2007).", "limits": "There is no silicon channel, gate metal or fixed charge, and the layer was put at the interface by hand. The potentials have no explicit long-range electrostatics. PET-MAD's energies favour large dipoles more than r²SCAN's do, so it probably exaggerates differences between layers. The slab's free faces can set its gap. The melt's height is fixed by an assumed volume for each oxide, which the added thickness mostly repeats.", "note": "This is one small glass. Its step scatters from glass to glass by 0.6 to 1.2 V, depending on the layer, so only the mean of many is a prediction. A state's shares are as the DFT code divides it among the atoms, and another division would give other shares.", "zero_of_the_shifts": "The blank only adds HfO₂ to HfO₂, which should shift nothing, yet its vacuum step lies 0.26 ± 0.05 V from that of the stack with no layer, for an unknown cause. So the zero of these shifts is unsure by about that much, and those from the blank were mostly more negative than the measured ones.", "threshold_shift_of_all_cells_V": {"mean": -1.051, "standard_error": 0.075, "cells": 123, "mean_from_the_stack_with_no_layer": -0.787}, "r2SCAN": {"vacuum_step_hafnia_less_silica_eV": -0.935, "slab_gap_eV": 2.125, "highest_filled_state_shares": {"O": 0.35, "Si": 0.02, "Hf": 0.0, "Ag": 0.63, "Sr": 0.0}, "lowest_empty_state_shares": {"O": 0.37, "Si": 0.02, "Hf": 0.04, "Ag": 0.57, "Sr": 0.01}, "threshold_shift_V": -0.755, "largest_force_left_eV_per_angstrom": 0.099, "dopants": {"Ag": {"effective_coordination_number": 2.39, "oxygen_bond_angstrom": 2.219, "share_of_its_oxygens_on_Si": 0.64, "share_of_its_oxygens_on_Hf": 0.36}, "Sr": {"effective_coordination_number": 5.02, "oxygen_bond_angstrom": 2.447, "share_of_its_oxygens_on_Si": 0.55, "share_of_its_oxygens_on_Hf": 0.55}}, "Si_O_Si_bridges": 43, "oxygens_on_one_Si": 10, "O_O_bonds": 0}, "structure_from_the_learned_potentials": {"cell_angstrom": [10.5, 10.5, 29.0], "elements": "O O O O O O O O O Si O O Si Si O Si Si Si O O O O O O O Si O O O O O Si O O O O O O O O O O Si Si Si O Si O O O Si O O O Si Si O O Si Si Si O Si O Si Si O O Si O Si Si O Hf O O O O O O O Hf Hf O O O Hf Hf O Hf O O O Hf Hf O Hf O O O Hf O O O O O O Hf O O O O Hf O O Hf O Hf Hf O O O O Hf O Hf O O O O O Hf O Hf Hf O Hf Hf O Hf O Hf O O O Ag Ag O Ag Ag Ag Sr Ag O Sr O O", "tags": "1001000100101011101011011101100011011110001100100000001011101111101100002221211212211121211222111111121212112122211111221221121112222212212221221111111111111", "positions_angstrom": [[0.997, 10.059, 12.214], [7.977, 2.748, 7.061], [0.426, 9.484, 7.643], [6.762, 7.498, 17.711], [2.584, 2.646, 5.933], [4.185, 0.449, 6.394], [9.515, 9.741, 5.456], [1.841, 3.247, 10.265], [2.039, 4.202, 7.96], [7.746, 1.691, 8.256], [8.692, 8.184, 12.167], [6.371, 1.012, 7.8], [2.766, 2.111, 9.485], [0.568, 9.525, 6.017], [9.88, 3.887, 10.991], [5.08, 4.427, 9.563], [2.093, 6.403, 12.859], [9.56, 9.828, 8.431], [7.259, 8.905, 10.011], [1.297, 8.131, 5.519], [1.365, 5.676, 9.93], [3.172, 6.715, 11.707], [8.597, 4.931, 5.819], [5.113, 10.264, 10.682], [7.914, 2.316, 9.789], [1.188, 1.091, 11.67], [0.085, 3.268, 6.431], [1.291, 5.037, 12.399], [8.48, 6.454, 10.188], [8.351, 9.051, 7.676], [9.152, 0.88, 8.261], [5.559, 10.349, 7.052], [2.537, 1.006, 10.687], [1.022, 7.59, 13.077], [2.138, 6.81, 7.695], [4.28, 2.939, 9.373], [9.708, 9.013, 9.838], [9.819, 0.464, 17.804], [10.358, 1.352, 10.716], [9.245, 4.48, 8.403], [2.243, 1.184, 8.086], [7.773, 6.522, 7.77], [8.555, 8.082, 10.576], [6.161, 7.91, 16.142], [9.147, 3.828, 6.895], [1.614, 5.299, 5.637], [4.478, 5.883, 14.518], [8.038, 7.598, 5.434], [1.598, 0.23, 5.684], [6.657, 4.666, 9.03], [1.607, 3.85, 6.441], [4.051, 5.562, 8.953], [10.165, 6.702, 6.799], [6.602, 9.758, 5.913], [9.126, 2.404, 10.958], [1.216, 6.734, 6.36], [1.206, 2.112, 12.924], [5.291, 6.4, 13.19], [5.666, 9.004, 9.849], [2.69, 1.112, 6.516], [0.924, 4.424, 10.892], [2.911, 6.285, 14.261], [1.308, 9.167, 13.542], [5.247, 7.567, 10.575], [4.771, 6.431, 11.62], [8.066, 5.465, 8.951], [5.121, 4.906, 11.126], [8.353, 2.016, 12.333], [8.619, 6.443, 6.398], [5.19, 9.317, 8.284], [2.451, 5.576, 8.708], [8.099, 9.102, 6.064], [5.54, 3.932, 21.749], [4.071, 7.432, 23.136], [2.775, 2.185, 23.511], [4.818, 2.012, 16.29], [5.217, 9.182, 23.562], [6.9, 5.665, 19.8], [1.859, 0.081, 17.8], [8.07, 3.934, 21.559], [7.231, 8.242, 15.087], [6.657, 5.682, 22.04], [1.406, 2.185, 22.036], [9.408, 9.183, 19.656], [10.217, 3.819, 18.011], [9.382, 5.739, 19.39], [1.408, 9.184, 22.034], [0.609, 2.021, 18.103], [10.468, 2.182, 23.563], [2.881, 0.29, 19.521], [9.548, 2.128, 19.707], [2.776, 9.187, 23.509], [2.774, 5.688, 23.51], [4.07, 0.432, 23.139], [8.555, 3.876, 19.468], [4.035, 9.061, 19.559], [3.392, 3.615, 16.499], [1.837, 2.339, 16.447], [4.681, 3.869, 18.098], [5.274, 6.505, 15.868], [5.607, 9.529, 18.483], [2.82, 7.434, 21.552], [4.622, 0.856, 18.707], [5.215, 5.681, 23.562], [1.658, 7.647, 17.752], [8.025, 5.685, 23.515], [6.974, 2.248, 19.832], [5.949, 2.211, 17.884], [0.29, 3.935, 21.75], [1.522, 9.17, 19.914], [0.291, 7.434, 21.749], [10.469, 9.184, 23.562], [9.321, 7.434, 23.142], [4.377, 6.529, 18.843], [10.349, 5.568, 15.746], [5.806, 5.548, 18.159], [7.059, 0.44, 17.898], [0.493, 5.797, 17.78], [4.069, 3.931, 23.14], [8.071, 0.434, 21.557], [9.601, 7.59, 17.682], [8.027, 2.186, 23.516], [8.072, 7.433, 21.557], [0.33, 9.162, 18.182], [1.476, 5.872, 19.813], [6.658, 2.184, 22.042], [1.74, 1.978, 19.74], [7.294, 3.866, 17.733], [6.936, 9.133, 19.902], [2.82, 0.434, 21.553], [5.542, 0.434, 21.75], [9.323, 0.432, 23.14], [0.292, 0.434, 21.746], [1.406, 5.685, 22.036], [2.734, 7.343, 19.448], [5.217, 2.183, 23.566], [6.658, 9.183, 22.039], [8.4, 0.502, 19.454], [5.544, 7.433, 21.748], [9.32, 3.933, 23.143], [8.026, 9.186, 23.514], [8.328, 7.448, 19.34], [2.818, 3.934, 21.555], [10.468, 5.684, 23.564], [4.38, 4.339, 14.911], [6.419, 1.148, 11.634], [8.636, 10.311, 12.556], [5.092, 9.065, 16.579], [8.61, 4.502, 16.169], [10.344, 1.168, 14.478], [0.598, 3.855, 14.491], [9.304, 7.445, 14.434], [4.027, 9.828, 12.36], [2.235, 5.013, 17.186], [3.291, 0.194, 15.838], [2.842, 9.353, 13.979], [0.272, 9.456, 14.755]]}, "structure_after_r2SCAN": {"cell_angstrom": [10.5, 10.5, 29.0], "elements": "O O O O O O O O O Si O O Si Si O Si Si Si O O O O O O O Si O O O O O Si O O O O O O O O O O Si Si Si O Si O O O Si O O O Si Si O O Si Si Si O Si O Si Si O O Si O Si Si O Hf O O O O O O O Hf Hf O O O Hf Hf O Hf O O O Hf Hf O Hf O O O Hf O O O O O O Hf O O O O Hf O O Hf O Hf Hf O O O O Hf O Hf O O O O O Hf O Hf Hf O Hf Hf O Hf O Hf O O O Ag Ag O Ag Ag Ag Sr Ag O Sr O O", "tags": "1001000100101011101011011101100011011110001100100000001011101111101100002221211212211121211222111111121212112122211111221221121112222212212221221111111111111", "positions_angstrom": [[0.873, 9.91, 12.103], [7.977, 2.748, 7.061], [0.426, 9.484, 7.643], [6.66, 7.099, 17.402], [2.584, 2.646, 5.933], [4.185, 0.449, 6.394], [9.515, 9.741, 5.456], [1.789, 3.17, 10.205], [2.039, 4.202, 7.96], [7.746, 1.691, 8.256], [8.696, 8.196, 12.156], [6.371, 1.012, 7.8], [2.754, 2.059, 9.482], [0.568, 9.525, 6.017], [9.846, 3.842, 10.96], [5.074, 4.395, 9.532], [2.059, 6.269, 12.742], [9.56, 9.828, 8.431], [7.258, 8.88, 10.0], [1.297, 8.131, 5.519], [1.317, 5.636, 9.888], [3.135, 6.628, 11.598], [8.597, 4.931, 5.819], [5.151, 10.3, 10.634], [7.884, 2.293, 9.792], [1.132, 0.954, 11.632], [0.085, 3.268, 6.431], [1.325, 4.873, 12.312], [8.49, 6.448, 10.187], [8.351, 9.051, 7.676], [9.152, 0.88, 8.261], [5.559, 10.349, 7.052], [2.493, 0.931, 10.66], [0.916, 7.394, 12.881], [2.138, 6.81, 7.695], [4.258, 2.909, 9.364], [9.709, 9.003, 9.826], [9.684, 0.056, 17.381], [10.303, 1.304, 10.715], [9.245, 4.48, 8.403], [2.243, 1.184, 8.086], [7.773, 6.522, 7.77], [8.56, 8.079, 10.571], [6.081, 7.457, 15.843], [9.147, 3.828, 6.895], [1.614, 5.299, 5.637], [4.363, 5.583, 14.296], [8.038, 7.598, 5.434], [1.598, 0.23, 5.684], [6.657, 4.666, 9.03], [1.607, 3.85, 6.441], [4.051, 5.562, 8.953], [10.165, 6.702, 6.799], [6.602, 9.758, 5.913], [9.085, 2.367, 10.963], [1.216, 6.734, 6.36], [1.234, 1.874, 12.942], [5.219, 6.302, 13.105], [5.673, 9.004, 9.837], [2.69, 1.112, 6.516], [0.89, 4.356, 10.81], [2.84, 6.157, 14.158], [1.219, 8.953, 13.367], [5.221, 7.57, 10.549], [4.738, 6.393, 11.54], [8.066, 5.465, 8.951], [5.124, 4.867, 11.084], [8.327, 2.027, 12.354], [8.619, 6.443, 6.398], [5.19, 9.317, 8.284], [2.451, 5.576, 8.708], [8.099, 9.102, 6.064], [5.427, 3.478, 21.331], [3.957, 6.978, 22.718], [2.662, 1.731, 23.093], [4.782, 1.654, 15.813], [5.104, 8.728, 23.144], [6.814, 5.199, 19.403], [1.718, -0.344, 17.417], [7.957, 3.479, 21.141], [7.14, 7.786, 14.784], [6.544, 5.228, 21.622], [1.293, 1.731, 21.618], [9.304, 8.746, 19.203], [10.083, 3.384, 17.603], [9.28, 5.312, 18.968], [1.294, 8.73, 21.616], [0.485, 1.596, 17.745], [10.355, 1.728, 23.145], [2.755, -0.161, 19.116], [9.422, 1.695, 19.31], [2.662, 8.733, 23.091], [2.661, 5.234, 23.092], [3.957, -0.022, 22.721], [8.431, 3.456, 19.057], [3.918, 8.628, 19.142], [3.275, 3.216, 16.071], [1.78, 1.902, 16.138], [4.544, 3.43, 17.68], [5.22, 6.014, 15.673], [5.501, 9.103, 18.1], [2.707, 6.98, 21.134], [4.46, 0.42, 18.214], [5.102, 5.227, 23.144], [1.542, 7.209, 17.336], [7.912, 5.231, 23.097], [6.846, 1.785, 19.42], [5.831, 1.786, 17.458], [0.177, 3.48, 21.332], [1.397, 8.723, 19.489], [0.178, 6.98, 21.331], [10.356, 8.73, 23.144], [9.208, 6.979, 22.724], [4.276, 6.057, 18.543], [10.2, 5.121, 15.38], [5.673, 5.097, 17.783], [6.932, 0.008, 17.479], [0.367, 5.36, 17.376], [3.956, 3.477, 22.722], [7.957, -0.02, 21.139], [9.474, 7.148, 17.22], [7.913, 1.732, 23.098], [7.959, 6.978, 21.139], [0.212, 8.734, 17.718], [1.367, 5.421, 19.388], [6.544, 1.73, 21.624], [1.626, 1.535, 19.361], [7.174, 3.43, 17.338], [6.837, 8.726, 19.505], [2.707, -0.02, 21.135], [5.429, -0.02, 21.331], [9.21, -0.022, 22.722], [0.178, -0.02, 21.327], [1.292, 5.231, 21.618], [2.608, 6.902, 19.035], [5.104, 1.729, 23.148], [6.545, 8.729, 21.621], [8.278, 0.069, 19.036], [5.431, 6.979, 21.33], [9.207, 3.479, 22.725], [7.913, 8.732, 23.096], [8.226, 7.014, 18.935], [2.704, 3.48, 21.137], [10.354, 5.23, 23.146], [4.187, 4.01, 14.451], [6.374, 1.155, 11.73], [8.594, 10.302, 12.599], [4.977, 8.593, 16.213], [8.498, 3.808, 15.603], [10.288, 0.895, 14.656], [0.402, 3.495, 14.141], [9.288, 7.148, 14.319], [3.995, 9.771, 12.231], [2.125, 4.604, 16.75], [3.258, -0.181, 15.578], [2.78, 9.069, 13.703], [0.288, 9.183, 14.677]]}, "run_times": ["melt and quench of 2 cells with the learned potential PET-MAD, 64 runs (157 atoms): 2,708 to 5,599 s each on 4 vCPUs (AMD EPYC, Intel Xeon).", "r²SCAN relaxation, 125 runs (157 atoms): 108 to 845 s each on 16 vCPUs (AMD EPYC, Intel Xeon).", "HSE06 single point, 4 runs (157 atoms): 424 to 968 s each on 16 vCPUs (AMD EPYC, Intel Xeon)."]}